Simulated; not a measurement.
{"formula": "Ca2MgFe(CO3)4", "space_group": "P-1", "property": "band gap", "method": {"name": "HSE06, without phonons or spin–orbit coupling", "program": "dft", "known_error": "In our tests on 44 magnetic insulators of 3d metals, HSE06 missed the measured gap, mostly an edge of absorption, by 0.7 eV on average, and was usually too wide."}, "notes": ["Whether the gap is direct is left open, since the calculated cell is nearly 2 copies of a smaller one, whose bands it folds together.", "Excitations within a partly filled d shell can absorb light far below this gap.", "The remaining notes are on the crystal's structure and ground state.", "r²SCAN+U can choose the wrong magnetic order, or give one to a crystal that really has none."], "caution": "The crystal's structure or ground state is in some doubt; see the notes after the results.", "values": {"band_gap_eV": 3.89, "gap_type": null, "least_direct_gap_eV": null, "sizes_of_the_largest_moments_within_atomic_spheres_μB": {"Fe": 3.51}}, "structure": {"cell": {"a": 4.834, "b": 6.027, "c": 7.738, "alpha": 106.51, "beta": 90.07, "gamma": 90.61}, "sites": [["Ca", "1a", 0, 0, 0], ["Ca", "1h", 0.5, 0.5, 0.5], ["Mg", "1b", 0, 0, 0.5], ["Fe", "1e", 0.5, 0.5, 0], ["C", "2i", 0.0019, 0.4863, 0.755], ["C", "2i", 0.5004, 0.0125, 0.7413], ["O", "2i", 0.1137, 0.3449, 0.6172], ["O", "2i", 0.1543, 0.6169, 0.8805], ["O", "2i", 0.2355, 0.0032, 0.2737], ["O", "2i", 0.2624, 0.4963, 0.2351], ["O", "2i", 0.342, 0.8876, 0.6172], ["O", "2i", 0.3928, 0.1472, 0.8848]], "relaxed_in": "r²SCAN+U (U = 2.5 eV on Fe)", "starting_structure": "a calculated one from the Materials Project"}, "ground_state": {"method": "r²SCAN+U", "program": "dft", "energy_above_hull_meV_per_atom": 1, "band_gap_eV": 3.25, "magnetic_order": "ferromagnetic", "kind_of_order_is_decided_in_this_method": false}, "notes_on_the_results": {"notes": ["The remaining notes are on the crystal's structure and ground state.", "The magnetic order is undecided, since the lowest states are too close to rank with confidence.", "The gap depends on the order: in r²SCAN+U and on the same k-points, another state, with opposed spins and no net moment, has a gap that is 0.09 eV wider."]}, "run_times": {"this_property": ["HSE06 single point with band energies (20 atoms, 24 k-points, bands at 4 k-points, spin-polarised): 62 s on 16 vCPUs (AMD EPYC)."]}}